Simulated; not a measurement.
{"formula": "MnAl2O4", "space_group": "Fd-3m", "property": "the elastic constants, and the bulk, shear and Young's moduli, in a hybrid", "method": {"name": "small strains in a hybrid, starting from the crystal as relaxed in r²SCAN0", "program": "dft", "run_in": "r²SCAN0", "as_run": ["The DFT code strained the relaxed crystal in r²SCAN0. Its stresses aren't corrected for its coarse k-mesh, since r²SCAN may not hold this insulator's state."], "in_general": "The crystal is strained slightly along each independent direction, in the hybrid that relaxed it and its own magnetic order. Each cell's atoms are relaxed on a coarse k-mesh, and r²SCAN's change of stress on a fine one corrects for that, except in a magnetic or correlated insulator, or where a strain nearly closes r²SCAN's gap. The moduli are Hill's means at 0 K. The DFT code relaxes the crystal and each strained cell's atoms, and gives the stresses. Our own scripts combine them and fit the constants."}, "caution": "Some of these results are doubtful; see the notes after them.", "values": {"bulk_modulus_in_GPa": 213, "shear_modulus_in_GPa": 89, "Young's_modulus_in_GPa": 234}, "structure": {"origin_choice": 2, "cell": {"a": 8.152}, "sites": [["Mn", "8a", 0.125, 0.125, 0.125], ["Al", "16d", 0.5, 0.5, 0.5], ["O", "32e", 0.2665, 0.2665, 0.2665]], "relaxed_in": "r²SCAN0", "starting_structure": "a calculated one from the Materials Project"}, "notes_on_the_results": {"notes": ["The DFT code strained the relaxed crystal in r²SCAN0. Its stresses aren't corrected for its coarse k-mesh, since r²SCAN may not hold this insulator's state.", "Elastic constants in GPa (atoms relaxed under strains of about 1%): C₁₁ = 289, C₁₂ = 175, C₄₄ = 120.", "A polycrystal, by Hill's mean: bulk modulus 213 GPa, shear modulus 88.9 GPa, Young's modulus 234 GPa, Poisson's ratio 0.32."]}, "run_times": {"this_calculation": ["r²SCAN0 relaxation in a fixed cell for the elastic constants, 3 runs (14 atoms, 3×3×3 k-mesh, spin-polarised): from 64 s (1 step) to 3.9 min (7 steps) on 16 vCPUs, summing to 6.6 min."]}}